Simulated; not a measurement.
{"formula": "MnVSbO6", "space_group": "Pbcn", "property": "electronic permittivity and Born charges", "method": {"name": "HSE06 perturbation theory, with the ions held, on the structure from r²SCAN+U (U = 1.7 eV on Mn and 1 eV on V), in its magnetic order", "program": "dft", "known_error": "In our tests of HSE06 on 15 magnetic insulators, beside four in which it gave no value or didn't finish, the electronic permittivity was typically 6% from the measured one, and no crystal's mean error was much over 10%, except in two compounds of Eu, whose values were 20 and 51% too high."}, "notes": ["The indices and the reflectance, at normal incidence, hold well below the gap and above the vibrations, and the polarisability is by Clausius and Mossotti's relation. A single permittivity is a mean over directions, and the single index and the reflectance follow from the mean electronic permittivity. The principal indices are listed lowest first, and the birefringence is their spread.", "Tensors have x along a and y in the plane of a and b, and a Born tensor is that of the atom at its site's listed position, with a row for each direction of the field. An element's sites are numbered in the structure's order.", "The structure's stability wasn't tested in HSE06.", "The values leave out spin–orbit coupling.", "The remaining notes are on the crystal's structure and ground state.", "In our tests on oxides of divalent Mn or Ni, the gap in r²SCAN with a U was mostly too narrow, by up to 1.8 eV.", "r²SCAN+U can choose the wrong magnetic order, or give one to a crystal that really has none."], "caution": "Some of these results are doubtful; see the notes after them.", "structure": {"cell": {"a": 4.658, "b": 17.191, "c": 4.96}, "sites": [["Mn", "4c", 0, 0.0583, 0.25], ["V", "4c", 0, 0.3983, 0.25], ["Sb", "4c", 0, 0.7184, 0.25], ["O", "8d", 0.204, 0.3673, 0.5573], ["O", "8d", 0.2453, 0.2947, 0.0752], ["O", "8d", 0.2485, 0.4571, 0.1111]], "relaxed_in": "r²SCAN+U (U = 1.7 eV on Mn and 1 eV on V)", "starting_structure": "a measured one from the Crystallography Open Database"}, "values": {"electronic_permittivity": 4.99, "refractive_index": 2.23, "principal_refractive_indices": [2.128, 2.276, 2.293], "birefringence": 0.166, "reflectance_below_the_gap": 0.146, "electronic_polarisability_Å3_per_formula_unit": 13.5, "electronic_permittivity_tensor": [[5.26, 0, 0], [0, 4.53, 0], [0, 0, 5.18]], "born_charges_e": [{"site": "Mn", "mean": 2.72, "tensor": [[3.18, 0, -0.01], [0, 2.4, 0], [0.08, 0, 2.58]]}, {"site": "V", "mean": 4.86, "tensor": [[5.23, 0, -0.47], [0, 4.0, 0], [-0.02, 0, 5.35]]}, {"site": "Sb", "mean": 5.23, "tensor": [[4.61, 0, 0.28], [0, 5.29, 0], [-0.66, 0, 5.78]]}, {"site": "O1", "mean": -2.22, "tensor": [[-1.7, 0.05, -0.88], [-0.01, -2.0, 0.74], [-0.7, 0.76, -2.95]]}, {"site": "O2", "mean": -2.22, "tensor": [[-2.23, 0.81, -0.59], [0.75, -2.19, 0.16], [-0.41, -0.16, -2.23]]}, {"site": "O3", "mean": -1.97, "tensor": [[-2.59, -1.34, 0.93], [-0.95, -1.66, 0.5], [0.93, 0.6, -1.67]]}]}, "ground_state": {"method": "r²SCAN+U", "program": "dft", "energy_above_hull_meV_per_atom": 0, "magnetic_order": "ferromagnetic", "kind_of_order_is_decided_in_this_method": false}, "notes_on_the_results": {"notes": ["Where the gap without exact exchange is narrow or closed, as it is here, HSE06's electronic permittivity can be far off.", "The remaining notes are on the crystal's structure and ground state.", "The magnetic order is undecided, since the lowest states are too close to rank with confidence."]}, "run_times": {"this_property": ["HSE06 single point (36 atoms, 24 k-points, spin-polarised): 1.8 min on 16 vCPUs (AMD EPYC).", "HSE06 DFPT permittivity and Born charges with their ground state (36 atoms, 24 k-points, spin-polarised): 72 min on 32 vCPUs (AMD EPYC).", "Together these used 39 vCPU-hours."]}}